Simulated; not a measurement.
{"formula": "PuSi2", "space_group": "I4_1/amd", "property": "Bader charges", "method": {"name": "r²SCAN, with Bader's analysis of the density", "program": "our DFT code", "known_error": "In our tests on over 100 crystals, our DFT code's and VASP's mean charges of an element differed by 0.01 e in the median, and by about 0.3 e at most, in perchlorates, where our DFT code's match a calculation with all the electrons."}, "notes": ["A Bader charge is not an oxidation state: in a salt it's usually smaller, and in an alloy it also counts how the atoms share the space.", "Our own script averages the atoms' charges, and gives any maximum of the density on a bond between two like atoms of a non-metal or metalloid to those atoms.", "Electrons between the atoms, as in an electride, count as an atom's unless the density has a maximum there.", "The values leave out spin–orbit coupling.", "The remaining notes are on the crystal's structure and ground state.", "A real form can lie above another if it is made at high pressure or temperature. DFT can also misrank two forms, as r²SCAN puts rutile above anatase, and hcp Co above bcc.", "A partly filled 5f shell has several states in r²SCAN, and a calculation can end in one that is up to 0.1 eV per atom above the lowest, with another gap and another ranking of the magnetic orders. In our tests, r²SCAN's volumes for metals with moments on plutonium ran from 6% too small to 10% too large.", "The ground state's moments on plutonium are the spins alone, without the orbital moments that spin–orbit coupling brings. The real moments on plutonium, and their order, may be quite different, and in many such metals they vanish.", "DFT can miss strong correlation in the 5f bands of plutonium, so the real states at the Fermi level may be quite different.", "r²SCAN can give a metal moments that are too large, or that the real one lacks, and can choose the wrong order."], "caution": "The crystal's structure or ground state is in some doubt; see the notes after the results.", "values": {"mean_charges_e": {"Pu": 1.22, "Si": -0.61}, "mean_basin_volumes_Å3": {"Pu": 20.6, "Si": 18.1}}, "structure": {"origin_choice": 2, "cell": {"a": 4.029, "c": 13.968}, "sites": [["Pu", "4a", 0, 0.75, 0.125], ["Si", "8e", 0, 0.25, 0.292]], "relaxed_in": "r²SCAN", "starting_structure": "a measured one from the Crystallography Open Database"}, "ground_state": {"method": "r²SCAN", "program": "our DFT code", "energy_above_hull_meV_per_atom": 21, "magnetic_order": "antiferromagnetic"}, "notes_on_the_results": {"notes": ["The remaining notes are on the crystal's structure and ground state.", "Its volume ends 5% larger than in the measured structure from which it began, which is beyond the usual error.", "The crystal lies 21 meV per atom above another structure of this formula, one from the Materials Project in space group P6/mmm.", "In its magnetic order, a distortion strains the crystal by up to 0.5%, which is averaged out in the structure that is given.", "Spin–orbit coupling takes the ground state's density of states at the Fermi level from 0.47 to 0.96 per eV per atom. So large a change may come from a sharp peak, and is then unreliable."]}, "run_times": {"this_property": ["Our DFT code, r²SCAN single point with Bader charges (12 atoms, 432 k-points, spin-polarised): 50 s on 16 vCPUs (AMD EPYC)."]}}